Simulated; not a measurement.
{"formula": "La3Au7Ge4", "space_group": "C2/m", "property": "core-level shift in X-ray photoemission", "of": {"line": "Ge 3d", "reference": "germanium, in space group 227"}, "method": {"name": "r²SCAN without spin–orbit coupling, with a core electron lifted to the Fermi level on one atom in a supercell of 42 atoms, and the valence electrons relaxed (ΔSCF). Our own script subtracts the reference crystal's result", "program": "VASP 6.6.1, with our DFT code and pydefect 0.10.1 for a charged supercell's images", "known_error": "In our tests on 43 lines of metals it missed the measured shifts by 0.3 eV on average, and Pd's and Pt's in intermetallics were about 0.6 too high."}, "notes": ["The reference is counted from its valence band's top, so the shift is higher than it would be from its Fermi level, by up to its gap. The reference's hole is corrected for its periodic images, and that is subtracted with it.", "The sites of Ge are numbered as the structure lists them, and a value without a site is the mean over its atoms.", "A positive shift is a higher binding energy than the reference's. The initial-state part is from the level's depth in the ground state, and the screening part is positive where the hole is screened less well than in the reference. Satellites, vibrations and surfaces are left out.", "The level's depth is from the crystal's own cell, and the screening part from two runs of the supercell with the same settings, with the hole and without. There the hole's atom is a species of its own, and the others may have softer PAW files.", "The reference was calculated at its measured structure."], "values": {"binding_energy_from_the_fermi_level_eV": 28.84, "binding_energy_shift_eV": -0.52, "initial_state_part_eV": -0.1, "screening_part_eV": -0.42, "binding_energy_from_the_fermi_level_by_site_eV": {"Ge1": 28.86, "Ge2": 28.82}, "binding_energy_shift_by_site_eV": {"Ge1": -0.5, "Ge2": -0.54}, "initial_state_part_by_site_eV": {"Ge1": -0.06, "Ge2": -0.14}, "screening_part_by_site_eV": {"Ge1": -0.44, "Ge2": -0.4}, "counted_from": "the Fermi level", "reference_counted_from": "the valence band's top"}, "structure": {"cell": {"a": 16.578, "b": 4.475, "c": 9.754, "beta": 125.68}, "sites": [["La", "2a", 0, 0, 0], ["La", "4i", 0.3099, 0, 0.3082], ["Au", "2c", 0, 0, 0.5], ["Au", "4i", 0.1465, 0, 0.4084], ["Au", "4i", 0.3338, 0, 0.974], ["Au", "4i", 0.4906, 0, 0.6978], ["Ge", "4i", 0.1306, 0, 0.8481], ["Ge", "4i", 0.3318, 0, 0.7073]], "relaxed_in": "r²SCAN", "starting_structure": "a calculated one from the Alexandria database"}, "ground_state": {"method": "r²SCAN", "program": "our DFT code", "energy_above_hull_meV_per_atom": 30, "magnetic_order": "none"}, "run_times": {"this_property": ["Our DFT code, r²SCAN DFPT permittivity and Born charges with their ground state (2 atoms, 9×9×9 k-mesh, further k-points of its own for the field's response): 6 s on 4 vCPUs (AMD EPYC).", "pydefect, image-charge correction: 3 s on 4 vCPUs (AMD EPYC).", "Its runs, timed or not, include those on its reference."]}}